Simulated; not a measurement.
{"formula": "Li7Co3Mn2O12", "space_group": "C2/m", "property": "magnetic ground state among collinear orders", "method": {"name": "r²SCAN+U (U = 2.3 eV on Co and 1.7 eV on Mn)", "program": "dft", "known_error": "On oxides and halides with a U in our tests, it told rightly whether a magnet has a net moment or is an antiferromagnet in 158 of 184, missed measured ordered moments by 0.3 μB on average, and gave an order to 10 of 11 that really have none. Its competing phases and elements may have used any of our builds. Put on one zero, their energies agreed within 0.13 meV per atom in nine of ten, but about one magnetic run in fifty ended in another state."}, "notes": ["The moments are spins alone, and a site's is that within a sphere whose radius is about 0.4 of its atom's shortest bond.", "In our tests on oxides, the gap in r²SCAN with a U missed measured ones by 0.5 eV on average, and was about as often too wide as too narrow."], "caution": "Some of these results are doubtful; see the notes after them.", "values": {"magnetic_order": "ferromagnetic", "kind_of_order_is_decided_in_this_method": false, "net_moment_μB_per_formula_unit": 6.0, "magnetisation_T": 0.36, "site_moments_μB": {"Mn": 2.6}, "list_of_orders": [{"order": "spins opposed in none of the Mn–Mn pairs at 2.82 Å, none at 5.64 Å and all at 9.52 Å", "energy_meV_per_magnetic_atom": 0.0}, {"order": "parallel spins", "energy_meV_per_magnetic_atom": 0}, {"order": "spins opposed in 1/3 of the Mn–Mn pairs at 2.82 Å, all at 5.64 Å and all at 9.52 Å", "energy_meV_per_magnetic_atom": 3.5}, {"order": "spins opposed in 1/3 of the Mn–Mn pairs at 2.82 Å, all at 5.64 Å and none at 9.52 Å", "energy_meV_per_magnetic_atom": 3.5}, {"order": "spins opposed in all of the Mn–Mn pairs at 2.82 Å, all at 5.64 Å and all at 9.52 Å", "energy_meV_per_magnetic_atom": 5.3}]}, "structure": {"cell": {"a": 4.886, "b": 8.463, "c": 9.52, "beta": 99.85}, "sites": [["Li", "2a", 0, 0, 0], ["Li", "4i", 0.2439, 0, 0.7483], ["Li", "8j", 0.2478, 0.1639, 0.2516], ["Co", "2d", 0, 0.5, 0.5], ["Co", "4h", 0, 0.1669, 0.5], ["Mn", "4g", 0, 0.3333, 0], ["O", "4i", 0.1303, 0, 0.3905], ["O", "4i", 0.3941, 0, 0.1135], ["O", "8j", 0.1306, 0.3333, 0.3918], ["O", "8j", 0.1403, 0.1781, 0.8865]], "relaxed_in": "r²SCAN+U (U = 2.3 eV on Co and 1.7 eV on Mn)", "starting_structure": "a calculated one from the Materials Project"}, "ground_state": {"method": "r²SCAN+U", "program": "dft", "energy_above_hull_meV_per_atom": 1}, "notes_on_the_results": {"notes": ["By their coarse meshes of k-points, the list's energies can be several meV off.", "The magnetic order is undecided, since the lowest states are too close to rank with confidence. One of them has opposed spins and no net moment, and the values are for another.", "This is the lowest state found from 20 collinear starts. The list's distances and energies, per Mn, are from rougher runs with fewer k-points, on the structure relaxed from parallel spins. With the full k-points, and relaxed only where that promised a gain, the best other state lies within 0.1 meV per Mn of it. The list leaves out further states, from +3.8 up.", "A run that starts from free atoms' orbitals, with high parallel spins, ends instead in another insulating state. That lies 133 meV per atom above the lowest state that a search of the orbitals finds, with both on a starting guess that a learned potential had relaxed and DFT hadn't."]}}